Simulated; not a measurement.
{"formula": "Ba2Cu2AmNbO8", "space_group": "P4/mmm", "property": "Bader charges", "method": {"name": "r²SCAN+U (U = 3 eV on Cu), with Bader's analysis of the density", "program": "our DFT code", "known_error": "In our tests on over 100 crystals, our DFT code's and VASP's mean charges of an element differed by 0.01 e in the median, and by about 0.3 e at most, in perchlorates, where our DFT code's match a calculation with all the electrons."}, "notes": ["Sites are numbered by element in the order of the structure's list, and are given only where an element's atoms differ by 0.05 e or more.", "A Bader charge is not an oxidation state: in a salt it's usually smaller, and in an alloy it also counts how the atoms share the space.", "Our own script averages the atoms' charges, and gives any maximum of the density on a bond between two like atoms of a non-metal or metalloid to those atoms.", "The values leave out spin–orbit coupling.", "The remaining notes are on the crystal's structure and ground state.", "Nearly all the compounds of Am from which the hull is built are copies of like elements' compounds, so a missing competing phase is likelier than usual.", "A partly filled 5f shell has several states in r²SCAN, and a calculation can end in one that is up to 0.1 eV per atom above the lowest, with another gap and another ranking of the magnetic orders. In our tests against measurement, r²SCAN bound trivalent americium too weakly, by about 0.8 eV for each Am atom, and tetravalent by 0.4. So it can make americium divalent where it really isn't.", "The ground state's moments on americium are the spins alone, without the orbital moments that spin–orbit coupling brings. In trivalent americium, the usual kind, the orbital moment cancels the spin, so americium may really have no moment.", "r²SCAN puts the filled 5f levels of americium too high and the empty ones too low, so the real gap may be much wider than r²SCAN's, as it was by 1.5 to 2 eV in our tests of three dioxides.", "With spin–orbit coupling a gap in r²SCAN+U is usually too narrow, so it needn't be nearer the real one than the gap without.", "r²SCAN+U can choose the wrong magnetic order, or give one to a crystal that really has none."], "structure": {"cell": {"a": 3.963, "c": 11.927}, "sites": [["Ba", "2g", 0, 0, 0.3037], ["Cu", "2h", 0.5, 0.5, 0.1381], ["Am", "1a", 0, 0, 0], ["Nb", "1d", 0.5, 0.5, 0.5], ["O", "2e", 0, 0.5, 0.5], ["O", "2h", 0.5, 0.5, 0.3356], ["O", "4i", 0, 0.5, 0.1233]], "relaxed_in": "r²SCAN+U (U = 3 eV on Cu)", "starting_structure": "a guess, made by putting other elements into another crystal's structure, with its cell estimated from like compounds, by learned potentials and a fit to DFT's volumes"}, "values": {"mean_charges_e": {"Ba": 1.59, "Cu": 1.06, "Am": 2.11, "Nb": 2.86, "O": -1.29}, "charges_of_unlike_sites_e": {"O1": -1.3, "O2": -1.32, "O3": -1.26}, "mean_basin_volumes_Å3": {"Ba": 21.9, "Cu": 10.0, "Am": 16.2, "Nb": 8.6, "O": 12.3}}, "ground_state": {"method": "r²SCAN+U", "program": "our DFT code", "energy_above_hull_meV_per_atom": 23, "magnetic_order": "antiferromagnetic"}, "run_times": {"this_property": ["Our DFT code, r²SCAN+U single point with Bader charges (28 atoms, 100 k-points, spin-polarised): 42 s on 16 vCPUs (AMD EPYC)."]}}